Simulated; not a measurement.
{"formula": "Cs3PrSm2Se6", "space_group": "C2/m", "property": "relaxed structure and formation energy", "method": {"name": "r²SCAN+rVV10", "program": "our DFT code"}, "notes": ["A learned potential took the relaxation's first steps, and DFT finished it. No distortion of lower symmetry was looked for, except any that an order of spins or orbitals brings, so the crystal may be unstable against one.", "The hull is built from a list of measured and predicted phases of these elements, in the same method. Most of those were relaxed by a learned potential and then loosely by DFT, which in a few left the potential's cell as it was.", "A label such as Cs1 counts that element's sites, in the structure's order.", "The formation energy is relative to bcc Cs, double hcp Pr, rhombohedral Sm and trigonal Se.", "Our list of phases has no other structure of this formula, so none was compared.", "Pr and Sm are calculated as trivalent, with their 4f electrons held in the core, so those moments and levels are left out. Their PAW files are pslibrary's, regenerated with an added f projector that was set by agreement with VASP.", "Holding 4f in the core leaves false steps in formation energy from one lanthanide to the next. The energy above the hull mostly cancels these steps. A frozen 4f shell overstates the lanthanides' contraction. In our r²SCAN tests against measured cells, insulators' volumes were typically 2% too large with Pr or Nd and 1 to 2% too small with Dy to Tm, against 0.5% too large with Y, La or Lu. Sm's empty 4f level may really lie below the conduction band, and narrow the gap.", "The gap in r²SCAN+rVV10 is usually too narrow, unless a real 4f level lies inside it."], "values": {"formation_energy_eV_per_atom": -2.033, "energy_above_hull_meV_per_atom": 2, "band_gap_eV": 2.08, "gap_is_direct": false, "least_direct_gap_eV": 2.43, "density_g_per_cm3": 5.39, "volume_Å3_per_atom": 33.72, "magnetic_order_without_4f_moments": "none", "dimensions_of_bonding": 3, "is_polar": false, "nearest_neighbours_Å": {"Sm–Se": 2.94, "Pr–Se": 2.99, "Cs–Se": 3.56}, "neighbours": {"Cs1": "6 Se (2 at 3.56 and 4 at 3.60 Å)", "Cs2": "6 Se (2 at 3.57, 2 at 3.59 and 2 at 3.60 Å)", "Pr": "6 Se (2 at 2.99 and 4 at 3.00 Å) [PrSe₆ octahedron, angles 86 to 94°]", "Sm": "6 Se (2 at 2.94 and 4 at 2.95 Å) [SmSe₆ octahedron, angles 85 to 93°]", "Se1": "2 Sm at 2.94 Å, 1 Pr at 2.99 Å and 3 Cs (1 at 3.56 and 2 at 3.59 Å)", "Se2": "2 Sm at 2.95 Å, 1 Pr at 3.00 Å and 3 Cs (1 at 3.57 and 2 at 3.60 Å)"}, "lowest_mixture_of_other_formulas": [{"formula": "CsSmSe2", "space_group": "R-3m", "share_of_atoms": 0.667, "formation_energy_eV_per_atom": -2.04, "structure_is_by_analogy": true}, {"formula": "CsPrSe2", "space_group": "P6_3/mmc", "share_of_atoms": 0.333, "formation_energy_eV_per_atom": -2.025, "structure_is_by_analogy": true}], "energy_above_that_mixture_meV_per_atom": 2}, "structure": {"cell": {"a": 7.486, "b": 12.967, "c": 8.702, "beta": 106.67}, "sites": [["Cs", "2a", 0, 0, 0], ["Cs", "4g", 0, 0.3346, 0], ["Pr", "2d", 0, 0.5, 0.5], ["Sm", "4h", 0, 0.1668, 0.5], ["Se", "4i", 0.2251, 0, 0.6909], ["Se", "8j", 0.2332, 0.3307, 0.6915]], "relaxed_in": "r²SCAN+rVV10", "before_relaxation": {"source": "a calculated one from the Alexandria database", "space_group": "C2/m", "cell": {"a": 7.587, "b": 13.14, "c": 8.778, "beta": 106.75}, "sites": [["Cs", "2a", 0, 0, 0], ["Cs", "4g", 0, 0.334, 0], ["Pr", "2d", 0, 0.5, 0.5], ["Sm", "4h", 0, 0.1667, 0.5], ["Se", "4i", 0.2252, 0, 0.6895], ["Se", "8j", 0.2322, 0.331, 0.6898]]}}, "notes_on_the_results": {"notes": ["Through its 6 Se, Pr shares edges with 6 Sm. Through its 6 Se, Sm shares edges with 3 Pr and 3 Sm. That count leaves out Cs.", "No moments survive from a start with parallel spins.", "The band gap is indirect, from Γ to the zone-boundary point k = (0, 1, 0). The least direct gap lies at a point near k = (0.5, 0.39, −0.5). Here k is in the reciprocal axes of the conventional cell."], "on_the_method": {"known_error": "On compounds with a large volume per atom in our tests, it missed measured formation enthalpies by 0.06 eV per atom and volumes by 1.7% on average. Its competing phases and elements may have used any of our builds. Put on one zero, their energies agreed within 0.13 meV per atom in nine of ten, but about one magnetic run in fifty ended in another state."}}, "run_times": {"relaxation_and_ground_state": ["The learned potential PET-OMat, first guess at the structure, which DFT may not use (12 atoms): 11 s on 4 vCPUs (AMD EPYC).", "Our DFT code, r²SCAN+rVV10 single point (12 atoms, 3×3×3 k-mesh, spin-polarised): 32 s on 4 vCPUs (Intel Xeon).", "Our DFT code, r²SCAN+rVV10 single point (12 atoms, 100 k-points): 12 s on 16 vCPUs (Intel Xeon).", "Our DFT code, r²SCAN+rVV10 relaxation (12 atoms, 3×3×3 k-mesh, 5 steps): 14 s on 16 vCPUs (Intel Xeon).", "Our DFT code, r²SCAN+rVV10 single point with band energies, 3 runs (12 atoms, 3×3×3 k-mesh): from 10 s (bands at 36 k-points) to 15 s (bands at 51 k-points) on 16 vCPUs (Intel Xeon), summing to 38 s.", "Together these used 20 vCPU-minutes."]}}